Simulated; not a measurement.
{"formula": "Mg4RhCu", "space_group": "P4/mmm", "property": "relaxed structure and formation energy", "method": {"name": "r²SCAN", "program": "dft", "known_error": "On alloys and other crystals with few anions or none in our tests, it missed measured formation enthalpies by 0.05 eV per atom and volumes by 1.5% on average. Its competing phases and elements may have used any of our builds. Put on one zero, their energies agreed within 0.13 meV per atom in nine of ten, but about one magnetic run in fifty ended in another state."}, "notes": ["A learned potential took the relaxation's first steps, and DFT finished it. No distortion of lower symmetry was looked for, except any that an order of spins or orbitals brings, so the crystal may be unstable against one.", "The hull is built from a list of measured and predicted phases of these elements, in the same method. Most of those were relaxed by a learned potential and then loosely by DFT, which in a few left the potential's cell as it was.", "In our tests the cohesive energies of 22 transition metals missed by 0.4 eV per atom on average, and a compound carries its elements' errors in proportion.", "The states at the Fermi level are averaged over about 0.1 eV.", "A label such as Mg1 counts that element's sites, in the structure's order.", "The formation energy is relative to hcp Mg, fcc Rh and fcc Cu."], "structure": {"cell": {"a": 3.193, "c": 10.076}, "sites": [["Mg", "2g", 0, 0, 0.3506], ["Mg", "2h", 0.5, 0.5, 0.1407], ["Rh", "1a", 0, 0, 0], ["Cu", "1d", 0.5, 0.5, 0.5]], "relaxed_in": "r²SCAN", "before_relaxation": {"source": "a calculated one from the Alexandria database", "space_group": "P4/mmm", "cell": {"a": 3.237, "c": 10.005}, "sites": [["Mg", "2g", 0, 0, 0.3514], ["Mg", "2h", 0.5, 0.5, 0.1433], ["Rh", "1a", 0, 0, 0], ["Cu", "1d", 0.5, 0.5, 0.5]]}}, "values": {"formation_energy_eV_per_atom": -0.241, "energy_above_hull_meV_per_atom": 40, "cohesive_energy_eV_per_atom": 2.94, "band_gap_eV": 0.0, "states_at_fermi_level_per_eV_per_atom": 0.27, "unenhanced_sommerfeld_coefficient_mJ_per_K2_per_mol_of_atoms": 0.64, "density_g_per_cm3": 4.26, "volume_Å3_per_atom": 17.12, "magnetic_order": "none", "dimensions_of_bonding": 3, "is_polar": false, "nearest_neighbours_Å": {"Mg–Rh": 2.67, "Mg–Cu": 2.71}, "neighbours": {"Mg1": "4 Cu at 2.71 Å and 9 Mg (1 at 3.01, 4 at 3.09 and 4 at 3.19 Å)", "Mg2": "4 Rh at 2.67 Å and 9 Mg (1 at 2.84, 4 at 3.09 and 4 at 3.19 Å)", "Rh": "8 Mg at 2.67 Å [cube]", "Cu": "8 Mg at 2.71 Å [cube]"}, "shortest_distances_of_other_pairs_Å": {"Rh–Rh": 3.19, "Cu–Cu": 3.19}, "lowest_mixture_of_other_formulas": [{"formula": "Mg44Rh7", "space_group": "F-43m", "share_of_atoms": 0.425, "formation_energy_eV_per_atom": -0.228, "structure_is_from": "the Materials Project"}, {"formula": "Mg2Rh", "space_group": "I4/mmm", "share_of_atoms": 0.325, "formation_energy_eV_per_atom": -0.429, "structure_is_from": "the Materials Project"}, {"formula": "MgCu2", "space_group": "Fd-3m", "share_of_atoms": 0.25, "formation_energy_eV_per_atom": -0.126, "structure_is_from": "the Materials Project"}], "energy_above_that_mixture_meV_per_atom": 27}, "notes_on_the_results": {"notes": ["The crystal lies 40 meV per atom above another structure of this formula, one built by analogy with a form of Mg₄PdCu, in space group I422. That structure has a formation energy of −0.281 eV per atom and 17.9 Å³ per atom, and is listed with 6 atoms in its primitive cell. On its own mesh of k-points, that structure's gap is zero in r²SCAN.", "No lower state came from starting with parallel or opposed spins."]}, "run_times": {"relaxation_and_ground_state": ["The learned potential PET-MAD, first guess at the structure, which DFT may not use (6 atoms): 12 s on 4 vCPUs (AMD EPYC).", "r²SCAN single point, 12 runs: from 5 s (6 atoms, 324 k-points, light settings) to 18 s (12 atoms, 200 k-points, spin-polarised, light settings) on 4 vCPUs (AMD EPYC), summing to 1.9 min.", "r²SCAN relaxation (6 atoms, 384 k-points, 6 steps): 10 s on 4 vCPUs (AMD EPYC).", "r²SCAN single point with band energies (6 atoms, 432 k-points, bands at 207 k-points): 15 s on 4 vCPUs (AMD EPYC).", "Together these used 10 vCPU-minutes."]}}